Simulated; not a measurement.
{"formula": "Mn2TiAl", "space_group": "P4/mmm", "property": "magnetic ground state among collinear orders", "method": {"name": "r²SCAN", "program": "dft", "known_error": "On metals of V to Ni other than oxides and halides in our tests, it told rightly whether a magnet has a net moment or is an antiferromagnet in 82 of 96, made strong magnets' net moments 14% too large on average, and gave moments to 13 of 22 that have no magnetic order. Its competing phases and elements may have used any of our builds. Put on one zero, their energies agreed within 0.13 meV per atom in nine of ten, but about one magnetic run in fifty ended in another state."}, "notes": ["The moments are spins alone, and a site's is that within a sphere whose radius is about 0.4 of its atom's shortest bond.", "Plain r²SCAN's moments in the antiferromagnetic metals that we tested were about right where the measured ones are large, but 1 to 2 μB too high where those are about 2 μB or less. Plain r²SCAN also gives moments, small or large, to many metals that have no magnetic order.", "r²SCAN's large moments on Mn made several metals' volumes over 5% too large in our tests."], "caution": "Some of these results are doubtful; see the notes after them.", "structure": {"cell": {"a": 3.192, "c": 5.785}, "sites": [["Mn", "2g", 0, 0, 0.2486], ["Ti", "1c", 0.5, 0.5, 0], ["Al", "1d", 0.5, 0.5, 0.5]], "relaxed_in": "r²SCAN", "starting_structure": "a calculated one from the Open Quantum Materials Database"}, "values": {"magnetic_order": "antiferromagnetic", "kind_of_order_is_decided_in_this_method": true, "net_moment_μB_per_formula_unit": 0.0, "site_moments_μB": {"Mn": [3.31, -3.31], "Ti": [1.07, -1.07]}, "list_of_orders": [{"order": "the ground state's order (spins opposed in all of the Mn–Ti pairs at 2.65 Å, none of the Mn–Mn pairs at 2.98 Å, all at 2.99 Å and none at 3.10 Å)", "energy_meV_per_magnetic_atom": -9.0}, {"order": "Mn opposed to Ti (spins opposed in all of the Mn–Ti pairs at 2.65 Å, none of the Mn–Mn pairs at 2.98 Å, none at 2.99 Å and none at 3.10 Å)", "energy_meV_per_magnetic_atom": 0}, {"order": "spins opposed in all of the Mn–Mn pairs at 2.98 Å, all at 2.99 Å and none at 3.10 Å (no moment on Ti)", "energy_meV_per_magnetic_atom": 112}]}, "ground_state": {"method": "r²SCAN", "program": "dft", "energy_above_hull_meV_per_atom": 17}, "notes_on_the_results": {"notes": ["By their coarse meshes of k-points, the list's energies can be several meV off.", "The crystal lies 17 meV per atom above another structure of this formula, one from the Materials Project in space group Fm-3m.", "Spins are parallel out to 2.88 Å, and opposed in all of the Mn–Mn pairs at 2.91 Å and in none at 3.19 Å. The spins form (001) layers 2.9 Å apart, two up and two down.", "This is the lowest state found from 13 collinear starts. The list's distances and energies, per Mn, are from rougher runs with fewer k-points, on the structure relaxed from parallel spins. With the two compared states relaxed and with the full k-points, this state lies 37 meV per Mn below the state that parallel spins led to. Some spins of a parallel start turned over by themselves, so there is no relaxed parallel state to compare with. The list leaves out further states, from +121 up.", "This order ends lower than in the list, after a relaxation that strains the crystal by up to 3.1%."]}}